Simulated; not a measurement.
{"step": "cyclo[CH2CH2CH2CH2CH]* → cyclo[CH2CH2CH2CHCH]* + H*", "face": "θ-CuAl₂(101)", "about": "Part of a network of reactions for the thermal atomic layer deposition of CuAl2 on itself. The slab was cut from the crystal at rev-vdW-DF2's lattice (a = 6.044, c = 4.870 Å), and is 6.3 Å thick, with its lowest 42% of atoms held and Al and Cu outermost. In rev-vdW-DF2 its surface energy is 20% above that of the lowest face that was tried, (001), at chemical potentials midway between those of the film's equilibria with its two neighbouring solids. In rev-vdW-DF2's tests of this slab with Cl, CO and an adatom, a finer k-mesh than the energies' moved an energy of adsorption by up to 0.03 eV (2.5%), a wider cell (where the site was the same) by 0.01 eV (1.1%), and more held layers by 0.11 eV (10.4%), where the percentages are of those energies' mean size. By rev-vdW-DF2's static energies this ending would take up more Al even at the film's Al-poor limit, so a lone fragment here binds to a face that would probably be partly covered. The film is taken to be this form of the crystal, though it may grow in another, or be amorphous.", "method": "Plane-wave PAW DFT in our DFT code. rev-vdW-DF2 made the structures and vibrations, from starts that learned potentials proposed, and r²SCAN+rVV10, optB88-vdW and RPBE are single points on those structures. optB88-vdW is close kin to rev-vdW-DF2, so their agreement shows little, and RPBE has no dispersion, so it binds large fragments too weakly. A star marks what is adsorbed. Each fragment is alone in its cell on a clean face, where a film that grows is crowded and rough. Energies are electronic, with no zero-point energy unless they say so. The slab is Al48Cu24, with its lowest 30 atoms held, in a cell of 1.41 nm² by 25 Å, with a dipole correction. Its k-mesh is 2×2 shifted for structures and 3×3 shifted for energies, which are extrapolated from a Gaussian smearing of 0.2 eV. Each energy had a search for lower electronic states. rev-vdW-DF2's also tested for a magnet, and the other methods have spin only where it found one. Wavenumbers are with the slab held still, so by the reduced mass the stretch of a bond to one of its atoms is too low, by up to about half where that atom is much the lighter. Reactants and products are each at their lowest found, and apart, from runs that aren't among those timed here. Atoms count as bonded within 1.22 times the sum of their covalent radii plus 0.1 Å, and hollows of different stacking aren't told apart.", "search": "The learned potential PET-MAD began 18 scans and 40 guesses with the bonds half made, and refined the lowest, which it also tried at 24 other places. Another learned potential climbed from 32 copies of the lowest tops. DFT tried 4 of the lowest paths, and a lower one may exist. Moves between sites and conformers are taken to be faster than the step. One calculator jumped between all these structures, which is the likely cause of any warning on its trajectory's energy.", "known_errors": ["Against 15 barriers of small molecules on Ru, Rh, Ir and NiAl, derived from measurements (three are those of functionals that match molecular beams, one of them RPBE), the mean absolute error was 0.41 eV (46% of the mean size) in rev-vdW-DF2, 0.50 (55%) in r²SCAN+rVV10, 0.35 (39%) in optB88-vdW and 0.16 (18%) in RPBE. On average rev-vdW-DF2 put the 7 from the gas 0.56 eV (77%) too low, the 5 splittings on the surface 0.29 eV (31%) too low and the 3 recombinations 0.28 eV (22%) too high. In rev-vdW-DF2, 29 differences between them of over 0.2 eV (0.87 on average) were 58% off, and 86% had the right sign. So rev-vdW-DF2 missed our pass mark (0.2 eV and 25%, with differences under 50% off and 85% right in sign). RPBE met it. Trends between faces are barely tested. No measured case had a halogen, a precursor or a large ligand, or was on Mo or a silicide.", "A random 162 steps were searched again on PET-MAD alone, about three times as hard and from another seed. In rev-vdW-DF2 its top was over 0.1 eV lower (about 14% of a typical barrier) in 24, and that much higher in 11. Only 10 of the lower ones were converged saddles that lead to the products, and those were at most 0.5 eV lower.", "As a test of the program alone, VASP made r²SCAN+rVV10 single points on the same structures for 1099 steps of smaller fragments without spin. Its barriers differed from our DFT code's by a mean 0.004 eV (0.6% of their mean size), and by at most 0.03."], "outcome": "The top is a saddle that was converged on DFT's forces, with a negative curvature along its mode. DFT relaxations from its two sides gave the structures before and after it. Those could stop at 0.05 eV/Å, so either may be a shelf and no true minimum.", "top_above_the_reactants_eV": {"rev-vdW-DF2": 1.07, "r²SCAN+rVV10": 1.19, "optB88-vdW": 1.12, "RPBE": 1.07, "range": "0.12 eV, 11% of their mean size (0.12 eV without RPBE)"}, "reaction_energy_eV": {"rev-vdW-DF2": 0.57, "r²SCAN+rVV10": 0.59, "optB88-vdW": 0.57, "RPBE": 0.4, "range": "0.19 eV, 36% of their mean size (0.02 eV without RPBE)", "signs": "agree"}, "rates": {"about": "By transition-state theory, at kT/h over the highest in free energy of the top and the two sides, with no tunnelling, diffusion or count of equivalent paths. Where two fragments meet, a constant is per site, and is to be multiplied by both coverages. The adsorbate's atoms vibrate harmonically on a rigid slab, with imaginary modes and those under 50 cm⁻¹ raised to that, which understates the entropy of what is loosely bound.", "°C": [200, 300, 400], "forward": {"rev-vdW-DF2_zero_point_change_to_the_top_eV": -0.16, "rev-vdW-DF2_prefactor_over_the_top_at_300_°C_per_s": "2.6e+12", "log10_rate_constant_per_s": {"rev-vdW-DF2": [2.6, 4.4, 5.6], "r²SCAN+rVV10": [1.4, 3.4, 4.8], "optB88-vdW": [2.1, 3.9, 5.2], "RPBE": [2.6, 4.3, 5.6], "range": [1.2, 1.0, 0.8], "range_without_RPBE": [1.2, 1.0, 0.8]}}, "backward": {"rev-vdW-DF2_zero_point_change_to_the_top_eV": -0.02, "rev-vdW-DF2_prefactor_over_the_top_at_300_°C_per_s": "3.5e+11", "log10_rate_constant_per_s": {"rev-vdW-DF2": [6.3, 7.2, 7.9], "r²SCAN+rVV10": [5.4, 6.5, 7.2], "optB88-vdW": [5.9, 6.9, 7.6], "RPBE": [4.6, 5.8, 6.7], "range": [1.7, 1.4, 1.2], "range_without_RPBE": [0.9, 0.7, 0.7]}}}, "in_rev-vdW-DF2": {"apart": {"cyclo[CH2CH2CH2CH2CH]*": "C to 1 Al", "cyclo[CH2CH2CH2CHCH]*": "no bond to the slab", "H*": "H to 1 Al and 1 Cu"}, "along_the_path": {"before": {"eV_against_the_top_on_the_structures_mesh": -1.06, "parting_C3–H4_Å": 1.1, "bonded": "C to 1 Al"}, "top": {"eV_against_the_top_on_the_structures_mesh": 0.0, "parting_C3–H4_Å": 1.67, "bonded": "C to 1 Al (×2); H to 1 Al and 1 Cu"}, "after": {"eV_against_the_top_on_the_structures_mesh": -0.49, "parting_C3–H4_Å": 2.71, "bonded": "H to 1 Al and 1 Cu"}}, "at_the_top": {"bonds_to_the_slab_Å": {"C1–Al(s)": [2.13], "C3–Al(s)": [2.53], "H4–Cu(s)": [1.69], "H4–Al(s)": [1.94]}, "own_bonds_Å": {"C1–C3": 1.43, "C3–C6": 1.51, "C6–C9": 1.54, "C1–C12": 1.53, "C9–C12": 1.54}, "bader_charge_e": -0.74, "bader_charges_e": {"C1": -0.47, "C3": -0.07, "C6": 0.04, "C9": 0.03, "C12": 0.04}, "work_function_eV": {"clean": 4.6, "with_it": 4.07}, "d_band_centre_of_the_bonded_atoms_when_clean_eV": -3.3, "largest_move_of_a_slab_atom_Å": 0.49, "wavenumbers_cm-1": "726i 38 47 87 136 194 232 296 434 568 681 817 827 841 885 908 912 984 988 1007 1039 1066 1102 1157 1172 1207 1253 1258 1274 1306 1356 1414 1432 1442 2897 2906 2924 2946 2980 2993 3009 3071", "structure_Å": "C1 0.00 0.00 2.03; H2 0.93 0.54 1.83; C3 0.07 -1.39 2.38; H4 -0.46 -2.26 1.05; H5 1.00 -1.95 2.34; C6 -1.00 -1.73 3.38; H7 -1.47 -2.71 3.23; H8 -0.51 -1.76 4.38; C9 -1.97 -0.54 3.30; H10 -2.53 -0.37 4.23; H11 -2.71 -0.73 2.50; C12 -1.08 0.65 2.90; H13 -1.65 1.44 2.38; H14 -0.62 1.10 3.79; Al(s) -0.75 -0.58 0.13; Cu(s) 0.23 -3.00 -0.30"}}, "run_times": ["a search for a fragment's poses with the learned potential PET-MAD (86 atoms): 537 s on 16 vCPUs (AMD EPYC).", "a search for a step's saddles with the learned potential PET-MAD (86 atoms): 450 s on 16 vCPUs (AMD EPYC).", "rev-vdW-DF2 search for a saddle and its ends in our DFT code, with the learned potential PET-MAD choosing the steps, 2 runs (86 atoms): 415 to 973 s each on 16 vCPUs (AMD EPYC).", "rev-vdW-DF2 relaxation of a slab in our DFT code (72 atoms): 53 s on 16 vCPUs (Intel Xeon).", "rev-vdW-DF2 single point on a slab in our DFT code, with a search for lower electronic states, 3 runs (72 to 86 atoms): 18 to 295 s each on 16 vCPUs (AMD EPYC, Intel Xeon).", "r²SCAN+rVV10 single point on a slab in our DFT code, with a search for lower electronic states, 2 runs (72 to 86 atoms): 128 to 322 s each on 16 vCPUs (AMD EPYC, Intel Xeon).", "optB88-vdW single point on a slab in our DFT code, with a search for lower electronic states, 2 runs (72 to 86 atoms): 32 to 57 s each on 16 vCPUs (AMD EPYC, Intel Xeon).", "RPBE single point on a slab in our DFT code, with a search for lower electronic states, 2 runs (72 to 86 atoms): 27 to 49 s each on 16 vCPUs (AMD EPYC, Intel Xeon).", "searches for saddles and their ends with a learned potential, and not DFT (86 atoms): 15 s on one shared H100.", "rev-vdW-DF2 force constants of an adsorbate by finite differences in our DFT code, 3 runs (86 atoms): 322 to 593 s each on 16 vCPUs (AMD EPYC, Intel Xeon)."]}